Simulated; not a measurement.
{"formula": "AgSeF5", "space_group": "Cc", "property": "elastic stiffness", "method": {"name": "r²SCAN, from the stresses under strains of about 1% with the atoms relaxed, at 0 K", "program": "dft", "known_error": "In our tests of r²SCAN on semiconductors and insulators without moments, the bulk modulus was typically 6% from the measured one (167 crystals), and the shear modulus 4%, mostly too high (57)."}, "notes": ["The constants are the independent ones, in Voigt's notation, with x along a and y in the plane of a and b.", "The first three moduli are a polycrystal's, as Hill's means of Reuss's and Voigt's bounds, and they give the sound speeds and the Debye temperature. The hydrostatic bulk modulus is a single crystal's, in the limit of zero pressure. The minimum conductivity is Cahill's estimate of what vibrations alone would carry in the same solid fully disordered, at high temperature, and isn't the crystal's.", "An elastically stable crystal can still have unstable vibrations.", "The remaining notes are on the crystal's structure and ground state.", "r²SCAN puts Cu's and Ag's filled d levels too high, so such a compound's gap is typically 1 to 2 eV too narrow, and can close."], "caution": "The crystal's structure or ground state is in some doubt; see the notes after the results.", "values": {"bulk_modulus_GPa": 17.1, "shear_modulus_GPa": 6.4, "young_modulus_GPa": 17.1, "poisson_ratio": 0.33, "elastically_stable": true, "elastic_constants_GPa": {"C11": 28.8, "C12": 9.4, "C13": 19.0, "C22": 19.6, "C23": 10.4, "C33": 45.8, "C44": 4.2, "C55": 9.5, "C66": 4.5, "C15": 7.8, "C25": -0.2, "C35": 1.9, "C46": 0.3}, "density_g_per_cm3": 4.64, "hydrostatic_bulk_modulus_GPa": 15.1, "bulk_modulus_bounds_GPa": [15.1, 19.1], "shear_modulus_bounds_GPa": [5.5, 7.3], "universal_anisotropy_index": 1.9, "bulk_over_shear_modulus": 2.67, "young_moduli_along_x_y_z_GPa": [13.9, 15.2, 31.3], "linear_compressibilities_along_x_y_z_per_TPa": [26.4, 36.3, 3.54], "longitudinal_sound_speed_km_per_s": 2.35, "transverse_sound_speed_km_per_s": 1.18, "mean_sound_speed_km_per_s": 1.32, "debye_temperature_K": 161, "minimum_lattice_thermal_conductivity_W_per_m_K": 0.44}, "structure": {"cell": {"a": 7.794, "b": 6.174, "c": 8.667, "beta": 104.75}, "sites": [["Ag", "4a", 0, 0.0406, 0], ["Se", "4a", 0.0019, 0.4643, 0.7516], ["F", "4a", 0.1029, 0.4163, 0.5998], ["F", "4a", 0.0905, 0.2582, 0.2556], ["F", "4a", 0.2174, 0.3666, 0.8802], ["F", "4a", 0.3134, -0.05, 0.082], ["F", "4a", 0.4385, 0.3338, 0.222]], "relaxed_in": "r²SCAN", "starting_structure": "a calculated one from the Alexandria database"}, "ground_state": {"method": "r²SCAN", "program": "dft", "energy_above_hull_meV_per_atom": 9, "magnetic_order": "none"}, "notes_on_the_results": {"notes": ["The remaining notes are on the crystal's structure and ground state.", "The crystal's relaxation moved far from the starting structure.", "The crystal lies 9 meV per atom above another structure of this formula, one built by analogy with a form of TlTeF₅, in space group Pnma."]}, "run_times": {"this_property": ["r²SCAN relaxation in a fixed cell for the elastic constants, 9 runs (14 atoms, 96 k-points): from 13 s (1 step) to 43 s (8 steps) on 16 vCPUs (AMD EPYC), summing to 4.5 min."]}}